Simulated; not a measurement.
{"formula": "Y2Rh4Sn3", "space_group": "Cmce", "property": "electric field gradients and quadrupole couplings", "method": {"name": "r²SCAN", "program": "dft", "known_error": "In our tests on 74 crystals, 83 quadrupole couplings of various elements lay typically 10% from the measured ones, and within 25% four times in five, though small ones can be far off."}, "notes": ["The gradients are for atoms at rest. Vzz is the tensor's principal value of largest size. A site's number counts its element's sites in the structure's order.", "Spin–orbit coupling is left out, which can move the gradients at and beside Sn. In our tests it moved some heavy elements' by next to nothing, and Bi's in Bi₂Se₃ by over half."], "caution": "Some of these results are doubtful; see the notes after them.", "values": {"sites": {"Y": {"Vzz_1e21_V_per_m2": 5.72, "asymmetry": 0.05}, "Rh1": {"Vzz_1e21_V_per_m2": 8.98, "asymmetry": 0.13, "Vzz_axis": "towards a neighbouring Y"}, "Rh2": {"Vzz_1e21_V_per_m2": -2.55, "asymmetry": 0.06, "Vzz_axis": "at 34° to its shortest bond (to Sn)"}, "Sn1": {"Vzz_1e21_V_per_m2": -12.5, "asymmetry": 0.9}, "Sn2": {"Vzz_1e21_V_per_m2": 12.2, "asymmetry": 0.67}}}, "structure": {"cell": {"a": 5.944, "b": 16.008, "c": 7.366}, "sites": [["Y", "8f", 0, 0.1029, 0.4208], ["Rh", "8e", 0.25, 0.4298, 0.25], ["Rh", "8f", 0, 0.171, 0.0233], ["Sn", "4a", 0, 0, 0], ["Sn", "8e", 0.25, 0.2641, 0.25]], "relaxed_in": "r²SCAN", "starting_structure": "a calculated one from the Alexandria database"}, "ground_state": {"method": "r²SCAN", "program": "dft", "energy_above_hull_meV_per_atom": 40, "magnetic_order": "none"}, "notes_on_the_results": {"notes": ["By Löwdin's projections, Rh1's d orbitals hold 8.50 electrons, and dxy + dx²−y² − (dxz + dyz)/2 − dz² is −0.09, with z along the axis of Vzz; Rh2's d orbitals hold 8.52 electrons, and dxy + dx²−y² − (dxz + dyz)/2 − dz² is +0.13, with z along the axis of Vzz. These counts move charge from anions to cations, so they compare only between sites with like neighbours, and to about 0.03 electron. A positive imbalance makes Vzz more positive, but uneven p orbitals, which aren't counted, often outweigh it.", "At Y, Sn1 and Sn2, a coarser mesh of k-points may change the gradient by up to a quarter, or by 0.04 × 10²¹ V/m² where it is small.", "Where the asymmetry is near 1, Vzz's sign and axis say little."]}, "run_times": {"this_property": ["r²SCAN single point with electric field gradients, 2 runs (18 atoms): 15 s (270 k-points) and 40 s (576 k-points) on 16 vCPUs (AMD EPYC).", "r²SCAN single point (18 atoms, 270 k-points): 33 s on 16 vCPUs (AMD EPYC).", "Together these used 23 vCPU-minutes."]}}